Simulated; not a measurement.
{"formula": "RbAgIBr6", "space_group": "Imm2", "property": "relaxed structure and formation energy", "method": {"name": "r²SCAN+rVV10", "program": "dft", "known_error": "On layered crystals in our tests, it missed measured formation enthalpies by 0.08 eV per atom and volumes by 1.9% on average. Its competing phases and elements may have used any of our builds. Put on one zero, their energies agreed within 0.13 meV per atom in nine of ten, but about one magnetic run in fifty ended in another state."}, "notes": ["The values with spin–orbit coupling rest on a further run, with no atom moved and the spins started along c. All the others leave it out.", "The hull is built from a list of measured and predicted phases of these elements, in the same method. Most of those were relaxed by a learned potential and then loosely by DFT, which in a few left the potential's cell as it was.", "In our tests the cohesive energies of 22 transition metals missed by 0.4 eV per atom on average, and a compound carries its elements' errors in proportion.", "A label such as Br1 counts that element's sites, in the structure's order.", "The formation energy is relative to bcc Rb, fcc Ag, solid I₂ and solid Br₂.", "Our list of phases has no other structure of this formula, so none was compared.", "Its gap is called direct or indirect in the zone of the magnetic cell, which is twice as large as the crystal's primitive cell and folds its bands.", "r²SCAN+rVV10 can choose the wrong magnetic order, or give one to a crystal that really has none."], "caution": "Some of these results are doubtful; see the notes after them.", "structure": {"cell": {"a": 4.392, "b": 12.311, "c": 11.52}, "sites": [["Rb", "2a", 0, 0, 0], ["Ag", "2b", 0, 0.5, 0.1855], ["I", "2b", 0, 0.5, 0.8392], ["Br", "4d", 0, 0.3483, 0.6776], ["Br", "4d", 0, 0.3509, 0.0212], ["Br", "4d", 0, 0.3529, 0.3388]], "relaxed_in": "r²SCAN+rVV10", "before_relaxation": {"source": "a calculated one from the Alexandria database", "space_group": "C2", "cell": {"a": 13.713, "b": 11.699, "c": 4.946, "beta": 108.9}, "sites": [["Rb", "2a", 0, 0, 0], ["Ag", "2b", 0, 0.6945, 0.5], ["I", "2b", 0, 0.349, 0.5], ["Br", "4c", 0.1398, 0.8483, 0.6312], ["Br", "4c", 0.1407, 0.5296, 0.6578], ["Br", "4c", 0.1447, 0.1888, 0.6607]]}}, "values": {"formation_energy_eV_per_atom": -0.521, "energy_above_hull_meV_per_atom": 78, "cohesive_energy_eV_per_atom": 2.11, "band_gap_eV": 0.36, "gap_is_direct": false, "least_direct_gap_eV": 0.54, "density_g_per_cm3": 4.26, "volume_Å3_per_atom": 34.6, "magnetic_order": "antiferromagnetic", "kind_of_order_is_decided_in_this_method": false, "net_moment_μB_per_formula_unit": 0.0, "formation_energy_with_spin_orbit_eV_per_atom": -0.52, "band_gap_with_spin_orbit_eV": 0.35, "dimensions_of_bonding": 2, "is_polar": true, "nearest_neighbours_Å": {"Ag–Br": 2.53, "I–Br": 2.64, "Rb–Br": 3.4}, "neighbours": {"Rb": "8 Br (4 at 3.40 and 4 at 3.53 Å) [RbBr₈ cube]", "Ag": "4 Br (2 at 2.53 and 2 at 2.64 Å) [AgBr₄ square]", "I": "4 Br (2 at 2.64 and 2 at 2.79 Å) [IBr₄ square, angles 82 to 94°]", "Br1": "1 I at 2.64 Å and 2 Rb at 3.53 Å", "Br2": "1 Ag at 2.64 Å and 1 I at 2.79 Å (Ag–Br–I 95°)", "Br3": "1 Ag at 2.53 Å and 2 Rb at 3.40 Å"}, "lowest_mixture_of_other_formulas": [{"formula": "RbAgBr3", "space_group": "P4mm", "share_of_atoms": 0.556, "formation_energy_eV_per_atom": -1.043, "structure_is_from": "the Materials Project"}, {"formula": "IBr3", "space_group": "P-1", "share_of_atoms": 0.444, "formation_energy_eV_per_atom": -0.043, "structure_is_by_analogy": true}], "energy_above_that_mixture_meV_per_atom": 78}, "notes_on_the_results": {"notes": ["DFT reaches this structure both by itself and after a learned potential has taken the relaxation's first steps. No distortion of lower symmetry was looked for, except any that an order of spins or orbitals brings, so the crystal may be unstable against one.", "Its opposed spins lie so far apart that its lead over parallel ones probably comes from another filling of the orbitals, and not from their coupling, so the kind of order isn't decided.", "The crystal's relaxation began in space group C2 with 9 atoms in the primitive cell, and ended within 0.03 Å of the higher symmetry of space group Imm2.", "Through its 4 Br, Ag shares an edge with 1 I. Through its 4 Br, I shares an edge with 1 Ag. That count leaves out Rb.", "The strongest bonds, judged by their lengths, form layers, and the shortest contact between those is Br–Br at 3.75 Å.", "In r²SCAN+rVV10, a gap as narrow as this crystal's is often half the real one, or less."]}, "run_times": {"relaxation_and_ground_state": ["The learned potential PET-MAD, first guess at the structure, which DFT may not use (9 atoms): 14 s on 4 vCPUs (Intel Xeon).", "r²SCAN+rVV10 single point, 4 runs (9 atoms): from 16 s (81 k-points, light settings) to 33 s (24 k-points, spin-polarised) on 4 vCPUs (Intel Xeon), summing to 1.7 min.", "r²SCAN+rVV10 single point, 12 runs (spin-polarised, light settings): from 7 s (9 atoms, 80 k-points) to 22 s (18 atoms, 40 k-points) on 16 vCPUs, summing to 3.1 min.", "r²SCAN+rVV10 relaxation, 10 runs: from 11 s (9 atoms, 24 k-points, spin-polarised, 6 steps) to 85 s (18 atoms, 45 k-points, spin-polarised, 8 steps) on 16 vCPUs, summing to 7.0 min.", "r²SCAN+rVV10 single point with band energies, 3 runs (18 atoms, spin-polarised): from 23 s (20 k-points, bands at 13 k-points) to 2.1 min (144 k-points, bands at 68 k-points) on 16 vCPUs (Intel Xeon), summing to 4.0 min.", "r²SCAN+rVV10+SOC single point with band energies (18 atoms, 20 k-points, bands at 13 k-points): 58 s on 16 vCPUs (Intel Xeon).", "Together these used 4.2 vCPU-hours."]}}